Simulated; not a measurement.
{"formula": "PrAuGe", "space_group": "P6_3mc", "property": "Seebeck coefficient against doping and temperature", "of": {"carriers": "electrons"}, "method": {"name": "Boltzmann equation at a constant relaxation time, on r²SCAN's bands with spin–orbit coupling", "program": "VASP 6.6.1 and BoltzTraP2 26.3.1", "known_error": "In our tests on six undoped semimetals at 300 K, it had the wrong sign in four, and missed the measured coefficients by 9 to 177 μV/K. In later tests with our DFT code on ScAs and WSi₂, whose bands overlap by over 1 eV, it had the right signs, and missed their small coefficients by up to 7 μV/K. Our only test on a doped crystal whose bands overlap by over 0.1 eV in r²SCAN was Cu₃SbSe₄, which is really a semiconductor, and there it missed measured coefficients by up to 340 μV/K."}, "notes": ["The bands are VASP's, with its own PAW files, since our DFT code can't give spin–orbit coupling with the PAW files that we made to hold 4f in the core. So their gap without the coupling can differ from the ground state's.", "Each mass is that of one parabolic band with as many electrons and the same conductivity or Seebeck coefficient. Those are of the electrons alone, and count the undoped crystal's own among them.", "The values without an axis are for grains of all orientations side by side.", "While one sign of carrier conducts, the coefficient depends on how the relaxation time changes with energy, and not on its length. The second set of values has scattering in proportion to the density of states, which in doped crystals missed measurements by more, nearly always falling short, and sometimes had the wrong sign. Among undoped semimetals it had the measured sign in CoSi, NbP, NbAs, TaAs and ScAs, but on r²SCAN's bands not in Fe₂VAl.", "Doping only moves the Fermi level in the static crystal's bands, which is crude at 10²¹ per cm³. Phonon drag and polarons are left out, and whether the crystal can be so doped or so heated isn't calculated.", "The remaining notes are on the crystal's structure and ground state.", "Pr is calculated as trivalent, with its 4f electrons held in the core, so their moment and levels are left out. Its PAW file is pslibrary's, regenerated with an added f projector that was set by agreement with VASP.", "The ground state's values with spin–orbit coupling are our DFT code's without it, plus the changes that VASP finds in r²SCAN, since our DFT code can't add it with our PAW files that hold 4f electrons in the core."], "caution": "Some of these results are doubtful; see the notes after them.", "values": {"net_doping_per_cm3": [1e+18, 1e+19, 1e+20, 1e+21], "seebeck_coefficient_microvolt_per_K": {"300 K": [-7, -7, -7, -10], "600 K": [-12, -12, -13, -19], "900 K": [-14, -15, -16, -25]}, "seebeck_coefficient_with_scattering_by_density_of_states_microvolt_per_K": {"300 K": [33, 33, 32, 33], "600 K": [75, 75, 75, 70], "900 K": [79, 79, 80, 87]}, "seebeck_coefficient_by_axis_microvolt_per_K": {"a": {"300 K": [-3, -3, -3, -2], "600 K": [-3, -3, -3, -4], "900 K": [0, 0, 0, -4]}, "c": {"300 K": [-27, -27, -29, -44], "600 K": [-64, -64, -66, -81], "900 K": [-90, -90, -92, -103]}}, "conductivity_over_relaxation_time_1e18_per_ohm_m_s": {"300 K": [95, 95, 95, 100], "600 K": [95, 96, 96, 100], "900 K": [98, 98, 98, 100]}, "conductivity_over_relaxation_time_by_axis_1e18_per_ohm_m_s": {"a": {"300 K": [120, 120, 120, 120], "600 K": [120, 120, 120, 120], "900 K": [120, 120, 120, 120]}, "c": {"300 K": [42, 42, 43, 58], "600 K": [44, 45, 46, 62], "900 K": [48, 48, 49, 65]}}, "undoped_seebeck_coefficient_microvolt_per_K": {"300 K": -7, "600 K": -12, "900 K": -14}, "undoped_seebeck_coefficient_with_scattering_by_density_of_states_microvolt_per_K": {"300 K": 33, "600 K": 75, "900 K": 79}, "undoped_seebeck_coefficient_by_axis_microvolt_per_K": {"a": {"300 K": -3, "600 K": -3, "900 K": 0}, "c": {"300 K": -27, "600 K": -64, "900 K": -90}}, "undoped_conductivity_over_relaxation_time_1e18_per_ohm_m_s": {"300 K": 95, "600 K": 95, "900 K": 98}, "undoped_conductivity_over_relaxation_time_by_axis_1e18_per_ohm_m_s": {"a": {"300 K": 120, "600 K": 120, "900 K": 120}, "c": {"300 K": 42, "600 K": 44, "900 K": 48}}, "undoped_carriers_of_each_sign_per_cm3": {"300 K": 8.3e+20, "600 K": 8.9e+20, "900 K": 9.8e+20}, "fermi_level_above_the_conduction_band_bottom_eV": {"300 K": [0.14, 0.14, 0.15, 0.21], "600 K": [0.12, 0.12, 0.13, 0.19], "900 K": [0.09, 0.09, 0.1, 0.16]}, "conductivity_mass_in_electron_masses": {"300 K": [0.99, 1.0, 1.0, 1.1], "600 K": [1.1, 1.1, 1.1, 1.2], "900 K": [1.2, 1.2, 1.2, 1.3]}, "seebeck_mass_in_electron_masses": {"300 K": [2.1, 2.1, 2.2, 2.5], "600 K": [2.4, 2.4, 2.4, 2.7], "900 K": [2.7, 2.7, 2.7, 2.8]}, "highest_power_factor_over_relaxation_time_1e10_W_per_m_K2_s": {"300 K": 1.0, "600 K": 3.8, "900 K": 6.4}, "doping_at_that_power_factor_per_cm3": {"300 K": 1e+21, "600 K": 1e+21, "900 K": 1e+21}, "seebeck_coefficient_at_that_power_factor_microvolt_per_K": {"300 K": -10, "600 K": -19, "900 K": -25}, "overlap_of_these_bands_eV": 0.96}, "structure": {"cell": {"a": 4.449, "c": 8.122}, "sites": [["Pr", "2a", 0, 0, 0], ["Au", "2b", "1/3", "2/3", 0.2361], ["Ge", "2b", "1/3", "2/3", 0.7729]], "relaxed_in": "r²SCAN", "starting_structure": "a calculated one from the Materials Project"}, "ground_state": {"method": "r²SCAN", "program": "our DFT code", "energy_above_hull_meV_per_atom": 0, "magnetic_order_without_4f_moments": "none"}, "notes_on_the_results": {"notes": ["The undoped crystal's own electrons and holes change the coefficient by 10 μV/K or more up to 10²¹ per cm³ at 300 K, up to 10²¹ at 600 K and up to 10²¹ at 900 K, and the second set's often at heavier doping and lower temperature too. Those values hang on the overlap, and on giving electrons and holes the same relaxation time. r²SCAN can close a real gap. In our DFT code and without spin–orbit coupling, HSE06 gives these bands no gap.", "The bands have an overlap of 0.96 eV, against an overlap of 0.88 eV without spin–orbit coupling. A narrow gap or an overlap can change much with the method, and these results with it. The 4f electrons of Pr are held in the core. That leaves out their moments, which would scatter the carriers, and their levels, which may lie in the gap and trap them.", "Within 0.3 eV of their bottom, the conduction bands have minima at M (3 valleys). Valleys with a barrier of under 15 meV between them count as one.", "BoltzTraP2 interpolated the bands from 717 k-points that symmetry leaves distinct, and misses further points in and around the overlap by about 6 meV.", "If the real crystal has a gap, even HSE06 may leave it too narrow or closed, since the structure was relaxed without one, which can move the bonds that set it.", "The undoped values hang on the overlap, and the coefficient above all on the assumption that electrons and holes have the same relaxation time. At 300, 600 and 900 K the two sets disagree even in its sign, so the bands alone don't settle it.", "The highest power factor is sought among the dopings of 10¹⁷ to 10²¹ per cm³ that give the coefficient the carriers' own sign, and leave the Fermi level within 0.5 eV of the overlap. At 300, 600 and 900 K it is still rising at one of those limits. At 300, 600 and 900 K its coefficient is under 100 μV/K in size, so the carriers' own conduction of heat would leave a poor thermoelectric."]}, "run_times": {"this_property": ["VASP, r²SCAN single point, 2 runs (6 atoms): 53 s (48 k-points, light settings) and 2.5 min (405 k-points) on 4 vCPUs (AMD EPYC).", "VASP, r²SCAN single point with band energies (6 atoms, 405 k-points, bands at 90 k-points): 2.3 min on 16 vCPUs (AMD EPYC).", "VASP, r²SCAN+SOC single point with band energies, 4 runs (6 atoms, 405 k-points): from 19 min (bands at 36 k-points) to 63 min (bands at 254 k-points) on 16 vCPUs, summing to 2.6 h.", "BoltzTraP2, band interpolation and Boltzmann transport (6 atoms, 22 bands, 717 irreducible k-points): 75 s on 4 vCPUs (AMD EPYC).", "BoltzTraP2, band interpolation and search for valleys (6 atoms, 22 bands, 717 irreducible k-points): 51 s on 4 vCPUs (AMD EPYC).", "Together these used 42 vCPU-hours."]}}